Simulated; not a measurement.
{"formula": "BaSr2Cd4", "space_group": "Immm", "property": "orbital make-up of the electronic states", "method": {"name": "r²SCAN, with Löwdin's projections of the states", "program": "our DFT code", "known_error": "In our tests on 61 crystals, our DFT code and VASP agreed within 0.05 eV on a centre and 1 point on a share nine times in ten, but another choice of orbitals often changes a share by 10 to 60% of itself, and typically moves a centre by 0.1 eV, or by 0.3 for an early metal's d and 0.7 for a metal's p."}, "notes": ["Our DFT code projects the states on free atoms' orbitals, made orthogonal by Löwdin's method, and our own script averages over energy, so counts and shares are approximate.", "A shell's centre is the mean energy of the middle 80% of its filled states, over all its element's atoms, and its marks are the means around their 10% and 90% points. Its count includes its share of the bonds, so a formally empty shell has one too.", "In our tests against measurement (in arXiv:1505.05245 and arXiv:2007.11150), r²SCAN put the d states of Zn and Cd 1.6 to 3.2 eV too high.", "Energies are from the Fermi level, and states are counted down to −17 eV. A shell may have gaps between its marks, so its centre is a mean and needn't be a level. Weight in a distant band can pull a mark far out, and the centre too.", "Densities of states are of both spins, and are converged to about 5%, except beside narrow peaks and in dips. Those at the Fermi level are averaged over about 0.1 eV, so beside a steep edge they take in its tail.", "The empty d shells of Ba and Sr are projected on for the shares, and not for the counts.", "The d shells of Ba and Sr are wide enough to take in part of the neighbours' states, so their weight at the Fermi level can be too high.", "These states are calculated without spin–orbit coupling, which would split Ba 5p."], "caution": "Some of these results are doubtful; see the notes after them.", "values": {"filled_shells": {"Ba 5p": {"electrons_per_atom": 6.0, "centre_eV": -14.17, "lower_mark_eV": -14.3, "upper_mark_eV": -14.1}, "Cd 4d": {"electrons_per_atom": 10.0, "centre_eV": -9.04, "lower_mark_eV": -9.4, "upper_mark_eV": -8.7}}, "states_at_the_fermi_level_per_eV_per_atom": 0.89, "mean_states_per_eV_per_atom_in_ranges_from_the_fermi_level": {"−1.5 to 0 eV": 0.55, "−0.3 to 0 eV": 0.77, "0 to 0.3 eV": 0.93, "0 to 1.5 eV": 0.77}, "shares_at_the_fermi_level_percent": {"Sr 4d": 32, "Ba 5d": 23, "the rest": 45}, "states_at_the_fermi_level_per_eV_per_atom_of_its_element": {"Ba 5d": 1.42, "Sr 4d": 1.0, "Cd 4d": 0.005}}, "structure": {"cell": {"a": 4.413, "b": 5.089, "c": 21.591}, "sites": [["Ba", "2a", 0, 0, 0], ["Sr", "4j", 0.5, 0, 0.3113], ["Cd", "4i", 0, 0, 0.4322], ["Cd", "4j", 0.5, 0, 0.1413]], "relaxed_in": "r²SCAN", "starting_structure": "a calculated one from the Alexandria database"}, "ground_state": {"method": "r²SCAN", "program": "our DFT code", "energy_above_hull_meV_per_atom": 23, "magnetic_order": "none"}, "notes_on_the_results": {"notes": ["Within 1.5 eV of the Fermi level the density of states, per eV and atom and averaged over about 0.1 eV, is highest (0.95) at +0.15 eV. Within 1.5 eV of the Fermi level it is lowest (0.31) at the lower end of that range.", "The rest of the states lies in shells that aren't named, such as most elements' outer s, or in no orbital, as between the atoms. At the Fermi level it is so large that the named shells are a poor description. Most metals' empty p shells aren't projected on, so their neighbours' counts and shares take in part of that weight."]}, "run_times": {"this_property": ["Our DFT code, r²SCAN single point with density of states, 2 runs (7 atoms, 8×8×8 k-mesh, 15×15×15 k-mesh for the density of states): 66 s each on 16 vCPUs (Intel Xeon).", "Of these, the runs added for the analysis of the shells (methods run: r²SCAN) used 18 vCPU-minutes.", "Of these, the runs added for the analysis of the Fermi level (methods run: r²SCAN) used 18 vCPU-minutes.", "A calculation may also rest on runs that weren't added for it."]}}